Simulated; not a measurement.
{"formula": "Sr2YSbO6", "space_group": "Fm-3m", "property": "dielectric response", "method": {"name": "r²SCAN perturbation theory, at 0 K", "program": "dft", "known_error": "In our tests against measurements, in r²SCAN, electronic permittivities of main-group and closed-shell compounds were typically 4% too high (65 crystals)."}, "notes": ["The indices and the reflectance, at normal incidence, hold well below the gap and above the vibrations, and the polarisability is by Clausius and Mossotti's relation.", "Tensors have x along a and y in the plane of a and b, and a Born tensor is that of the atom at its site's listed position, with a row for each direction of the field.", "The listed frequencies are harmonic, at Γ and transverse, with each degenerate set given once, and a negative one is imaginary. Stability away from Γ wasn't calculated.", "The values leave out spin–orbit coupling.", "The remaining notes are on the crystal's structure and ground state.", "A real form can lie above another if it is made at high pressure or temperature. DFT can also misrank two forms, as r²SCAN puts rutile above anatase, and hcp Co above bcc.", "The gap in r²SCAN is typically 20 to 30% too narrow, by our tests."], "caution": "Some of these results are doubtful; see the notes after them.", "structure": {"cell": {"a": 8.308}, "sites": [["Sr", "8c", 0.25, 0.25, 0.25], ["Y", "4a", 0, 0, 0], ["Sb", "4b", 0.5, 0.5, 0.5], ["O", "24e", 0.2632, 0, 0]], "relaxed_in": "r²SCAN", "starting_structure": "a calculated one from the Materials Project"}, "values": {"static_permittivity": null, "electronic_permittivity": 3.67, "ionic_permittivity": null, "refractive_index": 1.92, "principal_refractive_indices": [1.916, 1.916, 1.916], "birefringence": 0.0, "reflectance_below_the_gap": 0.099, "electronic_polarisability_Å3_per_formula_unit": 16.1, "static_permittivity_tensor": null, "electronic_permittivity_tensor": [[3.67, 0, 0], [0, 3.67, 0], [0, 0, 3.67]], "born_charges_e": [{"site": "Sr", "mean": 2.55}, {"site": "Y", "mean": 4.08}, {"site": "Sb", "mean": 4.8}, {"site": "O", "mean": -2.33, "tensor": [[-3.34, 0, 0], [0, -1.82, 0], [0, 0, -1.82]]}], "infrared_active_frequencies_cm-1": [42, 243, 331, 682], "permittivity_that_each_adds": null, "other_optical_frequencies_cm-1": [-170, 74, 193, 378, 636, 819], "highest_polar_longitudinal_frequency_cm-1": 784}, "ground_state": {"method": "r²SCAN", "program": "dft", "energy_above_hull_meV_per_atom": 48, "magnetic_order": "none"}, "notes_on_the_results": {"notes": ["The static permittivity is too unsure to count as a result. A vibration at Γ is imaginary, at 170i cm⁻¹, so in r²SCAN the crystal would distort, unless zero-point motion or heat holds it. The ions' response holds only at a minimum. Moving the atoms along the vibration at 170i cm⁻¹ would lower the space group to I4/m, R-3 or C2/m, or further, depending on how its components are combined. As calculated, the static permittivity would be 122.", "The lowest optical vibration's kinetic energy is 100% O, and the highest one's 100% O.", "The structure's symmetry forbids piezoelectricity.", "The remaining notes are on the crystal's structure and ground state.", "The crystal lies 48 meV per atom above another structure of this formula, one from the Materials Project in space group P2_1/c."]}, "run_times": {"this_property": ["r²SCAN DFPT Γ-point phonons, permittivity and Born charges with their ground state (10 atoms, 4×4×4 k-mesh, further k-points of its own for the field's response): 36 s on 4 vCPUs (AMD EPYC)."]}}